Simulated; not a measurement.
{"formula": "LaCuSi", "space_group": "I4_1md", "property": "optical response and colour of a metal", "method": {"name": "r²SCAN", "program": "dft", "known_error": "In our tests on 21 metals, its reflectance near 633 nm missed the measured one by 4 percentage points in the median, but by 19 to 28 in copper, TiN and AuAl₂, and in an earlier test by 38 in VN."}, "notes": ["The spectrum is that of independent particles, without local fields or spin–orbit coupling. The free electrons' damping isn't calculated, but taken as 0.1 eV. The transitions between bands are smeared by 0.1 eV, and their lifetimes, which would smooth peaks and dips, are left out.", "A reflectance is a flat surface's at normal incidence, and the colour is that of its mirror reflection in daylight. They and ε are means over polarisations. The film is free-standing and has that mean ε, and the sunlight is AM1.5G. The sphere is far smaller than the wavelength, and a value for a range is a mean over photon energy.", "r²SCAN puts the filled d bands of Cu too high, so any transitions from them begin too low, in a true metal by some tenths of an eV. r²SCAN misplaces the f levels of La, so the transitions from or to them are unreliable.", "The lowest plasmon is taken as the first energy at which ε₁ rises through zero with an ε₂ under 2, or under 5 if that zero is sharp. The strongest peak of energy loss can lie far higher. Over 8 eV ε₁ often grazes zero, so the plasmon can be many eV wide, and another zero could have counted. Its energy hasn't been tested against measurement."], "values": {"unscreened_plasma_energy_of_free_electrons_eV": 2.12, "least_unscreened_plasma_energy_over_polarisations_eV": 2.0, "polarisation_of_plasmon_and_onset": "along c", "lowest_plasmon_eV": 13.52, "interband_onset_eV": null, "reflectance_percent": {"450 nm": 42, "550 nm": 45, "633 nm": 45, "650 nm": 45}, "permittivity_at_633_nm": {"ε1": 3.2, "ε2": 14}, "interband_ε2": {"0.5 eV": 27, "0.75 eV": 36, "1 eV": 39, "1.25 eV": 30, "1.5 eV": 17, "2 eV": 14, "3 eV": 11, "5 eV": 8.9}, "colour_CIELAB": {"L*": 72, "a*": 1, "b*": 3, "C*": 3}, "sunlight_absorbed_by_an_opaque_piece_percent": 50, "daylight_through_a_10_nm_film_percent": 33, "width_of_hyperbolic_range_eV": 0.0, "absorption_of_a_small_sphere_in_water_um2_per_um3": {"400 to 700 nm": 17, "700 to 1350 nm": 6.4}, "mean_interband_ε2_from_800_to_2500_nm": 31}, "structure": {"cell": {"a": 4.211, "c": 14.46}, "sites": [["La", "4a", 0, 0, 0], ["Cu", "4a", 0, 0, 0.4135], ["Si", "4a", 0, 0, 0.5818]], "relaxed_in": "r²SCAN", "starting_structure": "a calculated one from the Alexandria database"}, "ground_state": {"method": "r²SCAN", "program": "dft", "energy_above_hull_meV_per_atom": 22, "magnetic_order": "none"}, "notes_on_the_results": {"notes": ["The free electrons' plasma energy is 2.12 eV (2.0 across c and 2.3 along c). The plasmon is given for light polarised along c, where the crystal conducts best. That polarisation's ε₁ first rises through zero at 0.36 eV, but with an ε₂ of 34 that is too damped to count as a plasmon. The lowest zero that is sharp, or has little loss, is the plasmon at 13.52 eV.", "Up to 8 eV, the mean ε₂ of the transitions between bands has local peaks of 42 at 0.9 eV and 9.5 at 5.7 eV. For light polarised along c, the ε₂ of the transitions between bands is already over 1 at 0.3 eV, the lowest energy that is looked at, so no onset is given. A clear window, in which it stays under 1 just above the plasmon, is looked for only where the plasmon lies under 5 eV.", "At 633 nm, depending on the polarisation, it reflects 44% across c and 47% along c, a contrast of 3 points.", "The absorption of a small sphere of it in water has no strong, clear peak between 0.5 and 5 eV, but rises to 46 μm² per μm³ by 5 eV. The sphere's plasmon needs ε₁ near −3.5 and a small ε₂.", "From 5.19 eV to 5.70 eV, ε₁ is negative for one polarisation and positive for another, and that is the widest of several such stretches. But to count as hyperbolic it has to be larger in size than ε₂ in both, and no such range is 0.05 eV wide. Within that stretch it comes nearest at 5.64 eV, where ε is −0.88 + 8.7i across c and 1.0 + 11i along c.", "The remaining notes are on the crystal's structure and ground state.", "The crystal lies 22 meV per atom above another structure of this formula, a measured one (COD 1542213) in space group P6_3/mmc."]}, "run_times": {"this_property": ["r²SCAN single point with independent-particle optics (6 atoms, 512 k-points, 97 bands, k·p interpolation between the k-points): 96 s on 4 vCPUs (Intel Xeon)."]}}